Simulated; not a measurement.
{"formula": "Y2Pt4Zn3", "space_group": "Cmce", "property": "relaxed structure and formation energy", "method": {"name": "r²SCAN", "program": "our DFT code", "known_error": "On alloys and other crystals with few anions or none in our tests, it missed measured formation enthalpies by 0.05 eV per atom and volumes by 1.5% on average. Its competing phases and elements may have used any of our builds. Put on one zero, their energies agreed within 0.13 meV per atom in nine of ten, but about one magnetic run in fifty ended in another state."}, "notes": ["A learned potential took the relaxation's first steps, and DFT finished it. No distortion of lower symmetry was looked for, except any that an order of spins or orbitals brings, so the crystal may be unstable against one.", "The values with spin–orbit coupling rest on a further run, with no atom moved. All the others leave it out. In our tests on six compounds, our DFT code and VASP differed by 0.01 eV per atom on average in the coupling's effect on the formation energy.", "The hull is built from a list of measured and predicted phases of these elements, in the same method. Most of those were relaxed by a learned potential and then loosely by DFT, which in a few left the potential's cell as it was.", "In our tests the cohesive energies of 22 transition metals missed by 0.4 eV per atom on average, and a compound carries its elements' errors in proportion.", "The states at the Fermi level are averaged over about 0.1 eV.", "A label such as Pt1 counts that element's sites, in the structure's order.", "The formation energy is relative to hcp Y (ferromagnetic in r²SCAN, unlike the real metal; the moments lower that metal by about 40 meV per Y atom), fcc Pt and hcp Zn.", "Our list of phases has no other structure of this formula, so none was compared."], "structure": {"cell": {"a": 5.558, "b": 15.134, "c": 7.508}, "sites": [["Y", "8f", 0, 0.111, 0.4129], ["Pt", "8e", 0.25, 0.4411, 0.25], ["Pt", "8f", 0, 0.1778, 0.0264], ["Zn", "4a", 0, 0, 0], ["Zn", "8e", 0.25, 0.2716, 0.25]], "relaxed_in": "r²SCAN", "before_relaxation": {"source": "a calculated one from the Open Quantum Materials Database", "space_group": "Cmce", "cell": {"a": 5.6, "b": 15.19, "c": 7.594}, "sites": [["Y", "8f", 0, 0.1107, 0.4129], ["Pt", "8e", 0.25, 0.4419, 0.25], ["Pt", "8f", 0, 0.1772, 0.0265], ["Zn", "4a", 0, 0, 0], ["Zn", "8e", 0.25, 0.2715, 0.25]]}}, "values": {"formation_energy_eV_per_atom": -0.977, "energy_above_hull_meV_per_atom": 0, "cohesive_energy_eV_per_atom": 4.91, "band_gap_eV": 0.0, "states_at_fermi_level_per_eV_per_atom": 0.33, "unenhanced_sommerfeld_coefficient_mJ_per_K2_per_mol_of_atoms": 0.77, "density_g_per_cm3": 12.14, "volume_Å3_per_atom": 17.54, "magnetic_order": "none", "formation_energy_with_spin_orbit_eV_per_atom": -0.949, "band_gap_with_spin_orbit_eV": 0.0, "states_at_fermi_level_with_spin_orbit_per_eV_per_atom": 0.33, "dimensions_of_bonding": 3, "is_polar": false, "nearest_neighbours_Å": {"Pt–Zn": 2.5, "Y–Pt": 2.99}, "neighbours": {"Y": "8 Pt at 2.99 to 3.31 Å, 7 Zn at 3.06 to 3.53 Å and 3 Y (1 at 3.61 and 2 at 3.70 Å)", "Pt1": "3 Zn (2 at 2.50 and 1 at 2.57 Å), 4 Pt (2 at 2.78 and 2 at 3.08 Å) and 4 Y (2 at 2.99 and 2 at 3.17 Å)", "Pt2": "5 Zn (2 at 2.60, 2 at 2.61 and 1 at 2.70 Å), 4 Y (2 at 2.99, 1 at 3.07 and 1 at 3.31 Å) and 2 Pt at 3.08 Å", "Zn1": "6 Pt (4 at 2.50 and 2 at 2.70 Å) and 6 Y (4 at 3.31 and 2 at 3.53 Å) [icosahedron]", "Zn2": "5 Pt (1 at 2.57, 2 at 2.60 and 2 at 2.61 Å), 2 Zn at 2.78 Å and 4 Y (2 at 3.06 and 2 at 3.39 Å)"}, "lowest_mixture_of_other_formulas": [{"formula": "Y6Pt13Zn4", "space_group": "Im-3m", "share_of_atoms": 0.479, "formation_energy_eV_per_atom": -1.118, "structure_is_by_analogy": true}, {"formula": "YPt2Zn3", "space_group": "P6/mmm", "share_of_atoms": 0.458, "formation_energy_eV_per_atom": -0.805, "structure_is_from": "OQMD"}, {"formula": "YPtZn", "space_group": "Pnma", "share_of_atoms": 0.062, "formation_energy_eV_per_atom": -1.04, "structure_is_by_analogy": true}], "energy_above_that_mixture_meV_per_atom": -7}, "notes_on_the_results": {"notes": ["The relaxed crystal is itself among the listed phases, one from OQMD.", "No lower state came from starting with parallel or opposed spins."]}, "run_times": {"relaxation_and_ground_state": ["The learned potential PET-MAD, first guess at the structure, which DFT may not use (18 atoms): 16 s on 4 vCPUs (AMD EPYC).", "Our DFT code, r²SCAN single point, 2 runs (18 atoms): 26 s (120 k-points, light settings) and 31 s (36 k-points, spin-polarised) on 4 vCPUs (Intel Xeon).", "Our DFT code, r²SCAN single point, 9 runs: from 11 s (18 atoms, 120 k-points, spin-polarised, light settings) to 32 s (18 atoms, 320 k-points) on 16 vCPUs, summing to 3.0 min.", "Our DFT code, r²SCAN relaxation, 2 runs (18 atoms): 13 s (320 k-points, 3 steps) and 28 s (144 k-points, 5 steps) on 16 vCPUs.", "Our DFT code, r²SCAN single point with band energies (18 atoms, 160 k-points, bands at 152 k-points): 21 s on 16 vCPUs (AMD EPYC).", "Our DFT code, r²SCAN single point with density of states (18 atoms, 72 k-points, 576-point k-mesh for the density of states): 17 s on 16 vCPUs (AMD EPYC).", "Our DFT code, r²SCAN+SOC single point with density of states (18 atoms, 72 k-points, 576-point k-mesh for the density of states): 49 s on 16 vCPUs (AMD EPYC).", "Together these used 86 vCPU-minutes."]}}